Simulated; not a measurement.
{"material": "amorphous Y₂O₃ on monolayer MoS₂", "family": "amorphous insulators on monolayer channels", "design": {"channel": "MoS2", "host": "Y", "guest": null, "share": 0.3, "nitrogen": 0}, "what": "one periodic stack of partly crystallised Y₂O₃ and monolayer MoS₂, with two interfaces", "formula": "Mo12Y44H8O70S24", "method": "A stack is periodic, with one perfect trigonal prismatic sheet of 12 formula units between the two faces of a film of the insulator. The film was melted and quenched alone by the learned potential PET-MAD, with every mass set to 25 u, and four hydrogens on each face, which extra anions balance (two H₂O in an oxide). Restraints kept it within 21 Å, the anions apart, and each hydrogen on an anion near its face. That potential, with D3's dispersion, laid the sheet on the film and set the stack's height. Then r²SCAN+rVV10 relaxed its atoms for up to about eight steps at Γ, and r²SCAN at one other k-point lined up the sheet and the film's middle by the potentials at their atoms. The insulator's edges are medians over 6 cells of the glass alone, which PET-MAD quenched and r²SCAN relaxed. They are from PBE0 with 1/ε∞ of exact exchange, in one snapshot of PET-MAD's zero-point and 300 K vibrations. The sheet is cut from the 2H crystal, as r²SCAN+rVV10 relaxes that. Its edges are the free sheet's in HSE06, each moved as spin–orbit coupling moves r²SCAN's. The code is our DFT code, but for the crystal, the spin–orbit shifts and the glass's ε∞, which are VASP's.", "check_against_measurements": {"summary": "This method failed its check, against 20 barriers for holes by photoemission on MoS₂ and WS₂ of one or more layers. A change of insulator was 1.31 eV off (root mean square), where 0.5 was allowed and predicting no change gives 1.28. The values were 1.0 eV off, and the worst, one each of TiO₂ and ZnO, 2.5 eV. Three changes of channel on silica were 0.95 eV off, against 0.57. Six conduction edges by internal photoemission were from 0.4 eV too low to 1.4 eV too high. These figures are from before hydrogen was tethered to the anions in the melt. The channel's gap, which the barrier for electrons subtracts, is unchecked, as are the density, the permittivity and the bonds.", "properties": {}}, "caveats": ["The barriers rest on the dipoles of the film's faces, which the potential and the assumed amount of hydrogen set, and the standard errors leave that out. The potential feels no long-range field, and nothing keeps a film unpolarised. So a stack's barriers are for the film's middle, between faces whose own can differ by 2 eV. An insulator that is grown on a sheet may meet it quite differently, and its screening of the sheet's gap isn't included.", "A stack has a gap if r²SCAN gives it over 0.3 eV at its one k-point. The others are averaged in, and the mean is unsound if they are the majority.", "By our own rule, a cell is partly crystallised if its cations' strongest Bragg peak is over half a perfect crystal's. Glassy ones have 0.15 to 0.4 of it, and some lie between.", "The hybrid's gaps of these glasses can miss those of real films by about 2 eV either way. Silica's is 9.9 eV against a measured 8.9 (Afanas'ev and Stesmans, 2000).", "The quick quench leaves defects in some films, such as molecules of water, or silicon with under four anions."], "caution": "Some of these results are doubtful; see the notes after them.", "this_stack": {"electron_barrier_ev": 3.445, "hole_barrier_ev": -0.068, "r2scan_gap_at_one_k_point_ev": 1.051}, "mean_of_all_stacks": {"electron_barrier_ev": 3.442, "hole_barrier_ev": -0.067, "percent_with_a_gap": 93.75}, "partly_crystallised": true, "strongest_bragg_peak_of_the_cations": 0.622, "closest_pair_across_without_hydrogen": {"atoms": "S–O", "angstrom": 3.1}, "hydrogens_on_no_anion": 0, "oxygens_with_two_or_more_hydrogens": 0, "quench_ps": 14.1, "structure_from_learned_potential": {"lattice_angstrom": [[11.0, 0.0, 0.0], [-5.5, 9.526, 0.0], [0.0, 0.0, 24.577]], "sites_fractional": [["Mo", 0.1486, 0.6555, 0.057], ["S", 0.8154, 0.3227, 0.9937], ["S", 0.8139, 0.3216, 0.1206], ["Mo", 0.3144, 0.9875, 0.0559], ["S", 0.9801, 0.6545, 0.995], ["S", 0.981, 0.6564, 0.1199], ["Mo", 0.1465, 0.1538, 0.0553], ["S", 0.8143, 0.8227, 0.9923], ["S", 0.8135, 0.8235, 0.1179], ["Mo", 0.3154, 0.4887, 0.0563], ["S", 0.9794, 0.1552, 0.9928], ["S", 0.9813, 0.1543, 0.1194], ["Mo", 0.4808, 0.8203, 0.0564], ["S", 0.1472, 0.4884, 0.9933], ["S", 0.1485, 0.4882, 0.1199], ["Mo", 0.482, 0.3217, 0.0557], ["S", 0.1479, 0.9876, 0.9923], ["S", 0.1485, 0.9889, 0.1189], ["Mo", 0.647, 0.6542, 0.0561], ["S", 0.3147, 0.3226, 0.9931], ["S", 0.3141, 0.3184, 0.1178], ["Mo", 0.8146, 0.9892, 0.0559], ["S", 0.4813, 0.6547, 0.9928], ["S", 0.4811, 0.655, 0.1199], ["Mo", 0.6479, 0.1551, 0.0565], ["S", 0.3144, 0.8202, 0.9929], ["S", 0.3157, 0.8224, 0.1198], ["Mo", 0.8136, 0.4878, 0.0574], ["S", 0.4803, 0.1543, 0.9931], ["S", 0.4805, 0.1555, 0.1187], ["Mo", 0.9807, 0.8226, 0.0561], ["S", 0.649, 0.4872, 0.9933], ["S", 0.6468, 0.4881, 0.12], ["Mo", 0.9806, 0.3209, 0.0568], ["S", 0.6473, 0.9872, 0.9936], ["S", 0.6475, 0.9876, 0.1196], ["O", 0.1463, 0.1822, 0.4809], ["Y", 0.051, 0.6332, 0.3197], ["O", 0.0477, 0.6184, 0.4113], ["Y", 0.8279, 0.2006, 0.3554], ["O", 0.6249, 0.7433, 0.3062], ["O", 0.6529, 0.2565, 0.6322], ["O", 0.1486, 0.019, 0.7615], ["O", 0.5537, 0.3892, 0.2745], ["O", 0.8281, 0.7736, 0.2331], ["O", 0.3384, 0.9104, 0.8326], ["O", 0.778, 0.1351, 0.2675], ["Y", 0.5582, 0.6932, 0.6848], ["Y", 0.805, 0.5107, 0.8312], ["O", 0.2033, 0.8267, 0.5059], ["O", 0.6505, 0.9212, 0.8422], ["O", 0.4601, 0.1056, 0.2398], ["Y", 0.1892, 0.9855, 0.6644], ["O", 0.0737, 0.1036, 0.6546], ["Y", 0.2802, 0.7488, 0.4379], ["O", 0.3433, 0.5916, 0.8616], ["O", 0.0311, 0.2899, 0.4082], ["Y", 0.9826, 0.4263, 0.4615], ["O", 0.849, 0.482, 0.2819], ["O", 0.692, 0.0031, 0.392], ["O", 0.8966, 0.7184, 0.7901], ["Y", 0.9394, 0.3823, 0.7397], ["Y", 0.2409, 0.3238, 0.6851], ["O", 0.141, 0.5782, 0.7725], ["O", 0.6916, 0.6331, 0.8735], ["O", 0.9869, 0.7948, 0.6245], ["Y", 0.2246, 0.6667, 0.6839], ["O", 0.7931, 0.4644, 0.7441], ["Y", 0.4596, 0.4846, 0.8372], ["O", 0.9295, 0.7436, 0.3379], ["O", 0.8564, 0.0276, 0.5251], ["Y", 0.149, 0.1872, 0.81], ["O", 0.5358, 0.1495, 0.7545], ["Y", 0.6776, 0.2691, 0.2542], ["O", 0.4583, 0.8243, 0.7177], ["O", 0.5469, 0.6588, 0.7791], ["Y", 0.8788, 0.3273, 0.6104], ["O", 0.3885, 0.9854, 0.6344], ["O", 0.8143, 0.6551, 0.5131], ["O", 0.3777, 0.9831, 0.4115], ["O", 0.0712, 0.9445, 0.4223], ["Y", 0.3183, 0.5336, 0.569], ["O", 0.0721, 0.2765, 0.7433], ["O", 0.6144, 0.2, 0.3391], ["O", 0.3348, 0.5414, 0.6618], ["O", 0.7795, 0.8309, 0.4398], ["O", 0.1567, 0.5228, 0.2827], ["Y", 0.1297, 0.8214, 0.7944], ["O", 0.4463, 0.413, 0.5594], ["Y", 0.9441, 0.0534, 0.436], ["Y", 0.2662, 0.0573, 0.4779], ["Y", 0.5868, 0.0815, 0.45], ["Y", 0.2667, 0.3821, 0.4367], ["O", 0.0871, 0.0588, 0.2451], ["Y", 0.7595, 0.8104, 0.8076], ["Y", 0.811, 0.9553, 0.2706], ["O", 0.3508, 0.3535, 0.7667], ["O", 0.2268, 0.6804, 0.5925], ["O", 0.3213, 0.2176, 0.8712], ["Y", 0.3813, 0.5806, 0.2984], ["O", 0.132, 0.79, 0.7099], ["Y", 0.9177, 0.0566, 0.7139], ["Y", 0.681, 0.8095, 0.5239], ["Y", 0.1195, 0.491, 0.8564], ["O", 0.3796, 0.741, 0.3585], ["O", 0.2283, 0.073, 0.5681], ["O", 0.914, 0.0392, 0.8055], ["O", 0.4246, 0.2886, 0.4472], ["O", 0.9162, 0.4572, 0.5406], ["O", 0.3696, 0.2259, 0.6707], ["Y", 0.4691, 0.1396, 0.8366], ["O", 0.7757, 0.2812, 0.4326], ["O", 0.1975, 0.8484, 0.3017], ["O", 0.5141, 0.612, 0.4727], ["O", 0.8836, 0.3523, 0.8284], ["Y", 0.8328, 0.1427, 0.8604], ["Y", 0.4428, 0.787, 0.8101], ["O", 0.0363, 0.6442, 0.871], ["Y", 0.8656, 0.6691, 0.6967], ["Y", 0.4576, 0.2235, 0.592], ["O", 0.3167, 0.1424, 0.3272], ["O", 0.8123, 0.167, 0.6869], ["O", 0.9899, 0.5017, 0.6627], ["Y", 0.5871, 0.7668, 0.3971], ["O", 0.3222, 0.4158, 0.2333], ["O", 0.7815, 0.8315, 0.7138], ["O", 0.3848, 0.4546, 0.3607], ["Y", 0.5721, 0.0581, 0.6874], ["Y", 0.0662, 0.1336, 0.5658], ["O", 0.5331, 0.7668, 0.5921], ["O", 0.4794, 0.0991, 0.5222], ["O", 0.5085, 0.8588, 0.4817], ["Y", 0.5093, 0.3265, 0.365], ["Y", 0.894, 0.7156, 0.4274], ["O", 0.6397, 0.1577, 0.8897], ["Y", 0.734, 0.6029, 0.2975], ["Y", 0.5948, 0.4791, 0.4905], ["Y", 0.3989, 0.8793, 0.5618], ["O", 0.5823, 0.3754, 0.8211], ["Y", 0.0223, 0.6848, 0.5617], ["Y", 0.3448, 0.218, 0.2445], ["O", 0.933, 0.0398, 0.3409], ["O", 0.0658, 0.2745, 0.8729], ["O", 0.6389, 0.5487, 0.6779], ["Y", 0.0951, 0.9677, 0.3315], ["Y", 0.5566, 0.3547, 0.7265], ["O", 0.2218, 0.533, 0.48], ["O", 0.1119, 0.3399, 0.5923], ["O", 0.6854, 0.5381, 0.3922], ["Y", 0.4129, 0.9862, 0.3209], ["H", 0.8893, 0.7708, 0.206], ["H", 0.1047, 0.4471, 0.2578], ["H", 0.2542, 0.4089, 0.2071], ["H", 0.0741, 0.9983, 0.2146], ["H", 0.5944, 0.0766, 0.9132], ["H", 0.0473, 0.687, 0.9062], ["H", 0.2875, 0.2001, 0.908], ["H", 0.7012, 0.6598, 0.9111]]}, "structure_after_r2scan": {"lattice_angstrom": [[11.0, 0.0, 0.0], [-5.5, 9.526, 0.0], [0.0, 0.0, 24.577]], "sites_fractional": [["Mo", 0.0758, 0.6214, 0.0572], ["S", 0.7424, 0.2885, 0.9941], ["S", 0.7429, 0.2878, 0.1213], ["Mo", 0.2423, 0.9543, 0.0559], ["S", 0.9078, 0.6196, 0.9937], ["S", 0.9095, 0.6227, 0.1208], ["Mo", 0.0741, 0.1201, 0.0548], ["S", 0.741, 0.7878, 0.9931], ["S", 0.7414, 0.7877, 0.1197], ["Mo", 0.2429, 0.4552, 0.0564], ["S", 0.9063, 0.1214, 0.992], ["S", 0.91, 0.1205, 0.1199], ["Mo", 0.4094, 0.7877, 0.057], ["S", 0.076, 0.4555, 0.9929], ["S", 0.0768, 0.4549, 0.1206], ["Mo", 0.4084, 0.2869, 0.0559], ["S", 0.075, 0.9529, 0.9917], ["S", 0.0746, 0.9541, 0.1186], ["Mo", 0.5747, 0.6207, 0.0568], ["S", 0.242, 0.2888, 0.9926], ["S", 0.2397, 0.2847, 0.1186], ["Mo", 0.7417, 0.955, 0.0565], ["S", 0.4097, 0.6218, 0.993], ["S", 0.4089, 0.621, 0.1206], ["Mo", 0.5756, 0.1212, 0.0574], ["S", 0.2429, 0.7872, 0.9932], ["S", 0.2427, 0.7888, 0.1204], ["Mo", 0.7423, 0.4545, 0.0577], ["S", 0.4105, 0.1206, 0.9925], ["S", 0.4067, 0.1204, 0.1199], ["Mo", 0.9079, 0.7871, 0.0561], ["S", 0.5762, 0.4543, 0.9932], ["S", 0.5739, 0.4534, 0.1206], ["Mo", 0.9096, 0.2881, 0.057], ["S", 0.5748, 0.955, 0.9934], ["S", 0.576, 0.9543, 0.121], ["O", 0.1713, 0.1909, 0.4848], ["Y", 0.0716, 0.647, 0.3208], ["O", 0.0515, 0.6192, 0.413], ["Y", 0.8871, 0.231, 0.3535], ["O", 0.6057, 0.7201, 0.3098], ["O", 0.6778, 0.2746, 0.6338], ["O", 0.2122, 0.0389, 0.7855], ["O", 0.5747, 0.4037, 0.2778], ["O", 0.8385, 0.8183, 0.2434], ["O", 0.3692, 0.9113, 0.8353], ["O", 0.8066, 0.1623, 0.2695], ["Y", 0.5907, 0.7077, 0.6832], ["Y", 0.8283, 0.5151, 0.8275], ["O", 0.2244, 0.8377, 0.5064], ["O", 0.6794, 0.922, 0.8463], ["O", 0.4935, 0.1206, 0.2413], ["Y", 0.2249, 0.998, 0.6582], ["O", 0.1092, 0.1165, 0.6588], ["Y", 0.2867, 0.755, 0.4365], ["O", 0.3668, 0.5931, 0.8588], ["O", 0.0774, 0.3101, 0.4093], ["Y", 0.0082, 0.4337, 0.4635], ["O", 0.8716, 0.5093, 0.2791], ["O", 0.6583, 0.9786, 0.3646], ["O", 0.9281, 0.7288, 0.7888], ["Y", 0.9756, 0.4037, 0.7357], ["Y", 0.2755, 0.3388, 0.6855], ["O", 0.1702, 0.5974, 0.7712], ["O", 0.7219, 0.6384, 0.8715], ["O", 0.0218, 0.8115, 0.6233], ["Y", 0.2633, 0.6923, 0.6831], ["O", 0.8253, 0.478, 0.7407], ["Y", 0.4922, 0.4943, 0.8331], ["O", 0.9484, 0.756, 0.3396], ["O", 0.8901, 0.0311, 0.5289], ["Y", 0.1725, 0.2019, 0.812], ["O", 0.5537, 0.1537, 0.7497], ["Y", 0.703, 0.2889, 0.2632], ["O", 0.4908, 0.8388, 0.7173], ["O", 0.5802, 0.6731, 0.7763], ["Y", 0.9029, 0.3448, 0.6088], ["O", 0.4228, 0.9966, 0.6299], ["O", 0.8204, 0.6784, 0.5132], ["O", 0.3823, 0.9847, 0.409], ["O", 0.0882, 0.9593, 0.4208], ["Y", 0.3472, 0.5488, 0.5694], ["O", 0.1018, 0.2922, 0.7434], ["O", 0.6372, 0.221, 0.3482], ["O", 0.3639, 0.5575, 0.6621], ["O", 0.7892, 0.8504, 0.4358], ["O", 0.1219, 0.4721, 0.2967], ["Y", 0.1603, 0.8219, 0.7972], ["O", 0.4608, 0.4156, 0.5603], ["Y", 0.9723, 0.0726, 0.44], ["Y", 0.287, 0.065, 0.4768], ["Y", 0.6021, 0.0807, 0.4386], ["Y", 0.2936, 0.3956, 0.4446], ["O", 0.1404, 0.0825, 0.2413], ["Y", 0.7932, 0.8221, 0.8048], ["Y", 0.7647, 0.9503, 0.2907], ["O", 0.3757, 0.3585, 0.7652], ["O", 0.2589, 0.6975, 0.5924], ["O", 0.3565, 0.2637, 0.8739], ["Y", 0.3686, 0.5649, 0.3036], ["O", 0.1685, 0.8154, 0.7108], ["Y", 0.9415, 0.076, 0.7111], ["Y", 0.7176, 0.8144, 0.524], ["Y", 0.143, 0.4958, 0.854], ["O", 0.3558, 0.723, 0.3556], ["O", 0.2562, 0.0801, 0.5687], ["O", 0.9381, 0.0534, 0.8013], ["O", 0.4472, 0.2962, 0.4498], ["O", 0.9301, 0.4715, 0.5383], ["O", 0.3994, 0.2363, 0.6676], ["Y", 0.4582, 0.1415, 0.8264], ["O", 0.8199, 0.2433, 0.4367], ["O", 0.2128, 0.8605, 0.2983], ["O", 0.5253, 0.6128, 0.4776], ["O", 0.9117, 0.3631, 0.8233], ["Y", 0.8468, 0.1507, 0.8558], ["Y", 0.4735, 0.7942, 0.8104], ["O", 0.0564, 0.6419, 0.8741], ["Y", 0.9006, 0.6849, 0.6952], ["Y", 0.485, 0.2303, 0.5884], ["O", 0.335, 0.1526, 0.3266], ["O", 0.8428, 0.1902, 0.684], ["O", 0.0181, 0.5284, 0.6579], ["Y", 0.5799, 0.753, 0.4008], ["O", 0.3362, 0.4199, 0.2327], ["O", 0.8155, 0.849, 0.712], ["O", 0.4044, 0.4675, 0.3682], ["Y", 0.6005, 0.0675, 0.6847], ["Y", 0.096, 0.1458, 0.5687], ["O", 0.5596, 0.7798, 0.5889], ["O", 0.5086, 0.107, 0.5165], ["O", 0.5195, 0.8614, 0.4719], ["Y", 0.5214, 0.3386, 0.3669], ["Y", 0.9105, 0.7319, 0.4279], ["O", 0.6381, 0.1482, 0.8804], ["Y", 0.7493, 0.6201, 0.2999], ["Y", 0.6145, 0.4871, 0.4927], ["Y", 0.4318, 0.8912, 0.5561], ["O", 0.6088, 0.3817, 0.8149], ["Y", 0.0593, 0.6939, 0.565], ["Y", 0.3731, 0.2283, 0.2444], ["O", 0.9441, 0.06, 0.3442], ["O", 0.076, 0.2771, 0.8771], ["O", 0.6734, 0.5662, 0.6758], ["Y", 0.1066, 0.9815, 0.3277], ["Y", 0.5937, 0.3651, 0.7197], ["O", 0.2397, 0.548, 0.4834], ["O", 0.1303, 0.3521, 0.5919], ["O", 0.7026, 0.5507, 0.3954], ["Y", 0.4291, 0.9936, 0.3212], ["H", 0.9141, 0.8295, 0.2204], ["H", 0.0722, 0.419, 0.2649], ["H", 0.2472, 0.3878, 0.2153], ["H", 0.0848, 0.0188, 0.2128], ["H", 0.587, 0.0485, 0.8886], ["H", 0.0707, 0.691, 0.9079], ["H", 0.3169, 0.2531, 0.9098], ["H", 0.7276, 0.6717, 0.9081]]}, "definitions": "The barrier for holes is the channel's valence edge less the insulator's, and that for electrons is the insulator's conduction edge less the channel's. By our own rule, the glass's valence edge passes over one filled level for every 20 anions, which in oxides usually puts it 0.2 to 0.7 eV under the highest, and with nitrogen can put it further. Its conduction edge passes over up to as many empty levels that are spread over fewer than ten atoms.", "notes_on_the_results": {"caveats": ["Half or more of this design's stacks partly crystallised, so its mean barriers aren't those of a wholly amorphous insulator."]}, "run_times": ["r²SCAN and HSE06 on the channel in our DFT code, 2 runs (3 to 12 atoms): 8 to 30 s each on 16 vCPUs (AMD EPYC, Intel Xeon).", "melt, quench and vibrations of the glass with PET-MAD, 6 runs (100 atoms): 794 to 1,457 s each on 4 vCPUs (AMD EPYC, Intel Xeon).", "r²SCAN relaxation of the glass in our DFT code, 6 runs (100 atoms): 71 to 793 s each on 16 vCPUs (AMD EPYC, Intel Xeon).", "levels of the glass in our DFT code, once with HSE06 and twice with dielectric-dependent PBE0, 6 runs (100 atoms): 268 to 374 s each on 16 vCPUs (AMD EPYC, Intel Xeon).", "melt and quench of the film with PET-MAD, 16 runs (122 atoms): 1,244 to 1,571 s each on 4 vCPUs (AMD EPYC).", "relaxation of the sheet on the film with PET-MAD and D3, 16 runs (158 atoms): 456 to 550 s each on 4 vCPUs (AMD EPYC).", "r²SCAN+rVV10 relaxation of the stack in our DFT code, 16 runs (158 atoms): 63 to 151 s each on 16 vCPUs (AMD EPYC)."]}